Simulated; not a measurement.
{"fragment": "CH3", "formula": "CH3", "covered_by": "CH3CH(CH3)O*, 5 in the cell, or 3.7 a nm²", "face": "γ-TiAl(110)", "about": "Part of a network of reactions for the thermal atomic layer deposition of TiAl on itself. The slab was cut from the crystal at rev-vdW-DF2's lattice (a = 2.808, c = 4.064 Å), and is 8.4 Å thick, with its lowest 57% of atoms held and Al outermost. Its indices are those of the usual four-atom cell, whose a is √2 times that one. In rev-vdW-DF2 it had the lowest surface energy, by only 1 to 3%, of 8 endings of 5 low-index faces that aren't polar, each in its smallest cell, at chemical potentials midway between those of the film's equilibria with its two neighbouring solids. In rev-vdW-DF2's tests of this slab with Cl, CO and an adatom, a finer k-mesh than the energies' moved an energy of adsorption by up to 0.02 eV (1.3%), a wider cell (where the site was the same) by 0.02 eV (1.4%), and more held layers by 0.09 eV (6.0%), where the percentages are of those energies' mean size. The film is taken to be this form of the crystal, though it may grow in another, or be amorphous. The clean slab has no moment in rev-vdW-DF2, but r²SCAN+rVV10 has a magnetic state that is 5 meV an atom lower, which isn't used.", "method": "Plane-wave PAW DFT in our DFT code. rev-vdW-DF2 made the structures and vibrations, from starts that learned potentials proposed, and r²SCAN+rVV10, optB88-vdW and RPBE are single points on those structures. optB88-vdW is close kin to rev-vdW-DF2, so their agreement shows little. RPBE has no dispersion, so it binds large fragments too weakly, to the slab and to each other. A star marks what is adsorbed. Energies are electronic, with no zero-point energy unless they say so. PET-MAD ran with D3 dispersion. The slab is Al48Ti36, with its lowest 48 atoms held, in a cell of 1.37 nm² by 25 Å, with a dipole correction. Its k-mesh is 2×2 shifted for structures and 3×3 for energies, which are extrapolated from a Gaussian smearing of 0.2 eV. Each energy had a search for lower electronic states. rev-vdW-DF2's also tested for a magnet, and the other methods have spin only where it found one. In a bond or a structure the slab's atoms are marked (s) and the layer's (l), and z is from the slab's highest atom under the layer alone. Atoms count as bonded within 1.22 times the sum of their covalent radii plus 0.1 Å, and hollows of different stacking aren't told apart. Wavenumbers are with the slab held still, so by the reduced mass the stretch of a bond to one of its atoms is too low, by up to about half where that atom is much the lighter. The layer is held still too, so the stretch of a heavy atom's bond to one of its light atoms can be several times too low. The layer's copies are spectators, and whatever the equation names is added to them. Every structure has that same count, which stay whole on the slab but are arranged anew, and its energy is taken against the layer alone, as its own search arranged it, which needn't be the lowest way. What is added can squeeze the spectators into the rest of a small cell, which can cost more than on a wide face at this coverage. Only a metal atom that is added, bare or in a complex, may bond to spectators, and not if one of its ligands is their like. Any other bond to one counts as another species, and so as another step. Whether such a layer would form, or last at a process's temperature, isn't tested here.", "the_layer_alone_in_rev-vdW-DF2": {"copies_by_their_bonds": {"O to 2 Al": 5}}, "known_errors": ["Against 9 binding energies of H, O and small molecules on Ru, Rh and Ir, derived from measurements, the mean absolute error was 0.33 eV (29% of the mean size) in rev-vdW-DF2, 0.49 (43%) in r²SCAN+rVV10, 0.33 (29%) in optB88-vdW and 0.29 (25%) in RPBE. In rev-vdW-DF2, all of them were too strong. RPBE's error is mostly that of NH₃ and two alkanes, which it binds too weakly or not at all. In rev-vdW-DF2, 7 differences between them of over 0.2 eV (0.61 on average) were 25% off, and 100% had the right sign. So rev-vdW-DF2 missed our pass mark (0.2 eV and 25%, with differences under 50% off and 85% right in sign). Trends between faces are barely tested. No measured case had a halogen, a precursor or a large ligand, or was on Mo or a compound.", "That check is of clean faces. Among spectators only two values were checked, water's binding among O on Ru and CO's barrier to burning among O on Rh (with 0.44 of a layer, against the measured 0.5), and the mean absolute error was 0.18 eV (20% of the mean size) in rev-vdW-DF2, 0.33 (37%) in r²SCAN+rVV10, 0.18 (21%) in optB88-vdW and 0.27 (30%) in RPBE. These are too few for a pass.", "A lower arrangement may exist. A fragment that is no step's reactant has seldom had such a start.", "Of 161 random states and tops on covered faces, a search twice as long from another seed found one lower by over 0.1 eV for 29 (18%), by 1.12 eV at most, and only a higher one for 25. It found one for 1 of the 2 that had none.", "In 14 random cases with no spin in the narrower cells, VASP's r²SCAN+rVV10 gave the saddles' heights over their two ends within 0.008 eV of this program's on average (1.0% of their mean size), and 0.04 eV at worst."], "search": "The learned potential PET-MAD relaxed 68 starts, and then 32 changes to the lowest. Some were set aside, as a spectator broke up (11 starts). Another learned potential relaxed the lowest again. DFT relaxed 5 of the proposed structures.", "reaction": "CH3(g) → CH3*", "its_energy_eV": {"covered": {"rev-vdW-DF2": -1.93, "r²SCAN+rVV10": -1.79, "optB88-vdW": -1.98, "RPBE": -1.21, "range": "0.77 eV, 45% of their mean size (0.19 eV without RPBE)", "signs": "agree"}, "clean": {"rev-vdW-DF2": -1.87, "r²SCAN+rVV10": -1.69, "optB88-vdW": -1.89, "RPBE": -1.57}}, "rise_from_the_clean_face_eV": {"rev-vdW-DF2": -0.06, "r²SCAN+rVV10": -0.1, "optB88-vdW": -0.09, "RPBE": 0.36, "range": "0.46 eV, 302% of their mean size (0.04 eV without RPBE)", "signs": "differ, but only by RPBE's"}, "in_rev-vdW-DF2": {"bonded": "C to 1 Al", "bonded_on_the_clean_face": "C to 1 Al", "bonds_to_the_slab_Å": {"C1–Al(s)": [2.03]}, "own_bonds_Å": {"C1–H2": 1.1, "C1–H3": 1.1, "C1–H4": 1.1}, "bader_charge_e": -0.76, "bader_charges_e": {"C1": -0.67, "H2": -0.04, "H3": -0.03, "H4": -0.03}, "work_function_eV": {"the_layer_alone": 2.9, "with_it": 3.09}, "to_the_nearest_spectators_Å": ["H2–H(l) 2.27", "H3–H(l) 2.33", "H3–H(l) 2.73"], "structure_Å": "C1 0.00 0.00 2.26; H2 0.85 -0.02 2.96; H3 -0.67 0.82 2.58; H4 -0.56 -0.94 2.39; Al(s) 0.46 0.22 0.30; H(l) 2.50 -1.21 1.95; H(l) -2.32 2.46 2.69; H(l) -3.12 0.14 3.56"}, "run_times": ["a search for a fragment's layers with the learned potential PET-MAD (216 atoms): 9,014 s on 16 vCPUs (AMD EPYC).", "anneals by molecular dynamics, and relaxations with a learned potential, and not DFT (139 atoms): 135 s on one shared H100.", "relaxations with a learned potential, and not DFT, 2 runs (139 to 143 atoms): 2 s each on one shared H100.", "rev-vdW-DF2 relaxation of a slab in our DFT code, 10 runs (139 to 143 atoms): 86 to 315 s each on 16 vCPUs (AMD EPYC, Intel Xeon).", "rev-vdW-DF2 single point on a slab in our DFT code, with a search for lower electronic states, 4 runs (139 to 143 atoms): 82 to 886 s each on 16 vCPUs (AMD EPYC, Intel Xeon).", "a search for a fragment's poses with the learned potential PET-MAD (88 atoms): 101 s on 16 vCPUs (AMD EPYC).", "a search for a fragment's poses among spectators with the learned potential PET-MAD (143 atoms): 447 s on 16 vCPUs (AMD EPYC).", "r²SCAN+rVV10 single point on a slab in our DFT code, with a search for lower electronic states, 2 runs (139 to 143 atoms): 151 to 190 s each on 16 vCPUs (AMD EPYC).", "optB88-vdW single point on a slab in our DFT code, with a search for lower electronic states, 2 runs (139 to 143 atoms): 94 to 118 s each on 16 vCPUs (Intel Xeon).", "RPBE single point on a slab in our DFT code, with a search for lower electronic states, 2 runs (139 to 143 atoms): 40 to 45 s each on 16 vCPUs (AMD EPYC).", "rev-vdW-DF2 force constants of an adsorbate by finite differences in our DFT code (143 atoms): 347 s on 16 vCPUs (AMD EPYC)."]}